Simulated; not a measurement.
{"formula": "Li2CrVO4", "space_group": "C2/m", "property": "refractive index and optical absorption", "method": {"name": "r²SCAN+U by independent particles, moved to HSE06's gap, without excitons, local fields, phonons or spin–orbit coupling", "program": "dft", "known_error": "We have no test on magnets, and in our tests on 54 other crystals with direct gaps over 1.2 eV, it missed the refractive index measured below the gap by 3% on average."}, "notes": ["The onsets share the error of HSE06's gap. In our tests on 44 magnetic insulators of 3d metals, HSE06 missed the measured gap, mostly an edge of absorption, by 0.7 eV on average, and was usually too wide.", "Coordinates of k are in the reciprocal axes of the conventional cell.", "The remaining notes are on the crystal's structure and ground state.", "In our tests on oxides, the gap in r²SCAN with a U missed measured ones by 0.5 eV on average, and was about as often too wide as too narrow.", "r²SCAN+U can choose the wrong magnetic order, or give one to a crystal that really has none."], "caution": "Some of these results are doubtful; see the notes after them.", "structure": {"cell": {"a": 9.76, "b": 2.914, "c": 5.042, "beta": 99.41}, "sites": [["Li", "4i", 0.2511, 0, 0.7587], ["Cr", "2a", 0, 0, 0], ["V", "2d", 0, 0.5, 0.5], ["O", "4i", 0.1142, 0, 0.3703], ["O", "4i", 0.3852, 0, 0.1223]], "relaxed_in": "r²SCAN+U (U = 1 eV on Cr and 1 eV on V)", "starting_structure": "a calculated one from the Materials Project"}, "values": {"refractive_index_at_long_wavelengths": 2.07, "electronic_permittivity": 4.27, "refractive_index_at_589_nm": 2.14, "refractive_index_at_589_nm_by_polarisation": {"nearly perpendicular to the bc plane": 1.95, "at 6° from c": 2.13, "along b": 2.34}, "birefringence_at_long_wavelengths": 0.28, "birefringence_at_589_nm": 0.389, "abbe_number": 13, "onset_of_direct_absorption_at_1_per_μm_eV": 3.09, "onset_above_band_gap_eV": 0.52, "onset_of_direct_absorption_at_10_per_μm_eV": 3.09, "direct_absorption_at_589_nm_per_μm": 0, "efficiency_of_an_ideal_solar_cell_0.5_μm_thick_by_direct_absorption_percent": 2.7}, "ground_state": {"method": "r²SCAN+U", "program": "dft", "energy_above_hull_meV_per_atom": 2, "magnetic_order": "ferrimagnetic", "kind_of_order_is_decided_in_this_method": false}, "notes_on_the_results": {"notes": ["Every transition is moved up by 1.60 eV, which makes the least direct gap 3.09 eV, as in HSE06. The band gap in HSE06 is 2.57 eV, and without phonons nothing is absorbed between the two.", "The transition across r²SCAN+U's least direct gap, at a point near k = (0.1, 0.21, 0.41), is weak: its Kane energy 2|p|²/m is 0.20 eV, as a mean over polarisations. No transition at that point up to 3.0 eV higher has a mean Kane energy of 1 eV. But absorption is strong just above that gap, so the transition across the least direct gap doesn't describe the edge.", "Some polarisation reaches 1 per μm at 3.09 eV, and at 3.41 eV all of them do, a spread of 0.32 eV. The first polarisation lies along b and the last perpendicular to the bc plane, 90° apart.", "Up to 10 eV, the mean ε₂, smoothed by 0.1 eV, has peaks of 2.7 at 3.2 eV, 2.2 at 5.4 eV, 6.7 at 8.4 eV and 7.0 at 9.2 eV.", "Sunlight (AM1.5G) offers 5.4 mA/cm² above the band gap of 2.57 eV, of which a film 500 nm thick on a mirror, with no reflection at its front, absorbs 1.3 by direct transitions. With only the radiative loss of a perfect absorber with that gap, a film's efficiency would be 2.7%. With so indirect a gap a real film also absorbs with a phonon's help, as silicon does, and could be far more efficient. That is as uncertain as the absorption near the edge.", "The shift exceeds the gap that it corrects, so the strength of the absorption near the edge is uncertain. Where that absorption is strong, the index is uncertain too, even at long wavelengths. In a magnet one shift for all transitions is crude, and those within an ion's own shell, which colour many such crystals, are missing.", "The remaining notes are on the crystal's structure and ground state.", "The magnetic order is undecided, since the lowest states are too close to rank with confidence."]}, "run_times": {"this_property": ["HSE06 single point with band energies (8 atoms, 96 k-points, bands at 4 k-points, spin-polarised): 16 s on 16 vCPUs (Intel Xeon).", "r²SCAN+U single point with independent-particle optics (8 atoms, 640 k-points, 58 bands, k·p interpolation between the k-points, spin-polarised): 17 s on 16 vCPUs (AMD EPYC).", "r²SCAN+U single point with independent-particle optics (8 atoms, 640 k-points, 1 k-point for the optics, 21 empty bands, spin-polarised): 35 s on 16 vCPUs (Intel Xeon).", "Together these used 18 vCPU-minutes."]}}